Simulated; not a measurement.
{"formula": "Pd9CuIn2", "space_group": "P4/mmm", "property": "relaxed structure and formation energy", "method": {"name": "r²SCAN", "program": "dft", "known_error": "On alloys and other crystals with few anions or none in our tests, it missed measured formation enthalpies by 0.05 eV per atom and volumes by 1.5% on average. Its competing phases and elements may have used any of our builds. Put on one zero, their energies agreed within 0.13 meV per atom in nine of ten, but about one magnetic run in fifty ended in another state."}, "notes": ["A learned potential took the relaxation's first steps, and DFT finished it. No distortion of lower symmetry was looked for, except any that an order of spins or orbitals brings, so the crystal may be unstable against one.", "The hull is built from a list of measured and predicted phases of these elements, in the same method. Most of those were relaxed by a learned potential and then loosely by DFT, which in a few left the potential's cell as it was.", "In our tests the cohesive energies of 22 transition metals missed by 0.4 eV per atom on average, and a compound carries its elements' errors in proportion.", "The states at the Fermi level are averaged over about 0.1 eV.", "A label such as Pd1 counts that element's sites, in the structure's order.", "The formation energy is relative to fcc Pd (ferromagnetic in r²SCAN, unlike the real metal; the moments lower that metal by about 10 meV per Pd atom), fcc Cu and tetragonal In.", "Our list of phases has no other structure of this formula, so none was compared."], "structure": {"cell": {"a": 4.018, "c": 11.428}, "sites": [["Pd", "1a", 0, 0, 0], ["Pd", "2e", 0, 0.5, 0.5], ["Pd", "2g", 0, 0, 0.3273], ["Pd", "4i", 0, 0.5, 0.1567], ["Cu", "1c", 0.5, 0.5, 0], ["In", "2h", 0.5, 0.5, 0.3278]], "relaxed_in": "r²SCAN", "before_relaxation": {"source": "a calculated one from the Alexandria database", "space_group": "P4/mmm", "cell": {"a": 4.018, "c": 11.84}, "sites": [["Pd", "1a", 0, 0, 0], ["Pd", "2e", 0, 0.5, 0.5], ["Pd", "2g", 0, 0, 0.3278], ["Pd", "4i", 0, 0.5, 0.1568], ["Cu", "1c", 0.5, 0.5, 0], ["In", "2h", 0.5, 0.5, 0.3279]]}}, "values": {"formation_energy_eV_per_atom": -0.327, "energy_above_hull_meV_per_atom": 38, "cohesive_energy_eV_per_atom": 4.13, "band_gap_eV": 0.0, "states_at_fermi_level_per_eV_per_atom": 0.79, "unenhanced_sommerfeld_coefficient_mJ_per_K2_per_mol_of_atoms": 1.86, "density_g_per_cm3": 11.26, "volume_Å3_per_atom": 15.37, "magnetic_order": "none", "dimensions_of_bonding": 3, "is_polar": false, "nearest_neighbours_Å": {"Pd–Cu": 2.69, "Pd–Pd": 2.69, "Pd–In": 2.8}, "neighbours": {"Pd1": "8 Pd at 2.69 Å and 4 Cu at 2.84 Å [cuboctahedron]", "Pd2": "4 In at 2.81 Å and 8 Pd (4 at 2.82 and 4 at 2.84 Å) [cuboctahedron]", "Pd3": "8 Pd (4 at 2.80 and 4 at 2.82 Å) and 4 In at 2.84 Å [cuboctahedron]", "Pd4": "8 Pd (2 at 2.69, 2 at 2.80 and 4 at 2.84 Å), 2 Cu at 2.69 Å and 2 In at 2.80 Å [cuboctahedron]", "Cu": "12 Pd (8 at 2.69 and 4 at 2.84 Å) [cuboctahedron]", "In": "12 Pd (4 at 2.80, 4 at 2.81 and 4 at 2.84 Å) [cuboctahedron]"}, "shortest_distances_of_other_pairs_Å": {"Cu–In": 3.75, "In–In": 3.94}, "lowest_mixture_of_other_formulas": [{"formula": "Pd4In", "space_group": "I4/m", "share_of_atoms": 0.833, "formation_energy_eV_per_atom": -0.414, "structure_is_from": "our own calculations"}, {"formula": "PdCu", "space_group": "Pm-3m", "share_of_atoms": 0.167, "formation_energy_eV_per_atom": -0.124, "structure_is_from": "the Materials Project"}], "energy_above_that_mixture_meV_per_atom": 38}, "notes_on_the_results": {"notes": ["The relaxed crystal is itself among the listed phases, one from Alexandria.", "No lower state came from starting with parallel or opposed spins."]}, "run_times": {"relaxation_and_ground_state": ["The learned potential PET-MAD, first guess at the structure, which DFT may not use (12 atoms): 15 s on 4 vCPUs (AMD EPYC).", "r²SCAN single point, 10 runs (12 atoms): from 11 s (196 k-points, light settings) to 50 s (243 k-points, spin-polarised, light settings) on 4 vCPUs (Intel Xeon), summing to 4.6 min.", "r²SCAN single point, 2 runs (spin-polarised, light settings): 10 s (24 atoms, 98 k-points) and 12 s (12 atoms, 243 k-points) on 16 vCPUs.", "r²SCAN relaxation, 2 runs (12 atoms, 5 steps): 12 s (196 k-points) and 18 s (432 k-points) on 16 vCPUs (Intel Xeon).", "r²SCAN single point with band energies (12 atoms, 256 k-points, bands at 115 k-points): 10 s on 16 vCPUs (AMD EPYC).", "Together these used 36 vCPU-minutes."]}}